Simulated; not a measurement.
{"formula": "Ba3Mg2Bi2Sb2", "space_group": "C2/m", "property": "orbital make-up of the electronic states", "method": {"name": "r²SCAN+rVV10, with Löwdin's projections of the states", "program": "our DFT code", "known_error": "In our tests on 61 crystals, our DFT code and VASP agreed within 0.05 eV on a centre and 1 point on a share nine times in ten, but another choice of orbitals often changes a share by 10 to 60% of itself, and typically moves a centre by 0.1 eV, or by 0.3 for an early metal's d and 0.7 for a metal's p."}, "notes": ["Our DFT code projects the states on free atoms' orbitals, made orthogonal by Löwdin's method, and our own script averages over energy, so counts and shares are approximate.", "A shell's centre is the mean energy of the middle 80% of its filled states, over all its element's atoms, and its marks are the means around their 10% and 90% points. Its count includes its share of the bonds, so a formally empty shell has one too.", "Energies are from the Fermi level, and states are counted down to −17 eV. A shell may have gaps between its marks, so its centre is a mean and needn't be a level. Weight in a distant band can pull a mark far out, and the centre too.", "Densities of states are of both spins, and are converged to about 5%, except beside narrow peaks and in dips. Those at the Fermi level are averaged over about 0.1 eV, so beside a steep edge they take in its tail.", "The rest of the states lies in shells that aren't named, such as most elements' outer s, or in no orbital, as between the atoms. Most metals' empty p shells aren't projected on, so their neighbours' counts and shares take in part of that weight.", "The empty d shell of Ba is projected on for the shares, and not for the counts.", "The d shell of Ba is wide enough to take in part of the neighbours' states, so its weight at the Fermi level can be too high.", "These states are calculated without spin–orbit coupling, which would split Ba 5p, Bi 6p and Sb 5p."], "caution": "The crystal's structure or ground state is in some doubt; see the notes after the results.", "structure": {"cell": {"a": 18.272, "b": 4.899, "c": 7.831, "beta": 112.54}, "sites": [["Ba", "2a", 0, 0, 0], ["Ba", "4i", 0.137, 0, 0.5761], ["Mg", "4i", 0.3238, 0, 0.0257], ["Bi", "4i", 0.2077, 0, 0.2009], ["Sb", "4i", 0.489, 0, 0.3099]], "relaxed_in": "r²SCAN+rVV10", "starting_structure": "a calculated one from the Open Quantum Materials Database"}, "values": {"filled_shells": {"Ba 5p": {"electrons_per_atom": 6.0, "centre_eV": -13.74, "lower_mark_eV": -13.9, "upper_mark_eV": -13.4}, "Bi 6s": {"electrons_per_atom": 1.8, "centre_eV": -10.15, "lower_mark_eV": -10.5, "upper_mark_eV": -9.1}, "Bi 6p": {"electrons_per_atom": 4.9, "centre_eV": -1.56, "lower_mark_eV": -3.3, "upper_mark_eV": -0.6}, "Sb 5s": {"electrons_per_atom": 1.8, "centre_eV": -8.87, "lower_mark_eV": -10.1, "upper_mark_eV": -6.9}, "Sb 5p": {"electrons_per_atom": 4.4, "centre_eV": -2.01, "lower_mark_eV": -4.3, "upper_mark_eV": -0.6}}, "states_at_the_fermi_level_per_eV_per_atom": 0.094, "mean_states_per_eV_per_atom_in_ranges_from_the_fermi_level": {"−1.5 to 0 eV": 0.69, "−0.3 to 0 eV": 0.15, "0 to 0.3 eV": 0.072, "0 to 1.5 eV": 0.17}, "shares_at_the_fermi_level_percent": {"Sb 5p": 48, "Ba 5d": 30, "Bi 6p": 13, "Sb 5s": 3, "the rest": 6}, "states_at_the_fermi_level_per_eV_per_atom_of_its_element": {"Ba 5d": 0.086, "Bi 6s": 0.001, "Bi 6p": 0.056, "Sb 5s": 0.013, "Sb 5p": 0.2}}, "ground_state": {"method": "r²SCAN+rVV10", "program": "our DFT code", "energy_above_hull_meV_per_atom": 29, "magnetic_order": "none"}, "notes_on_the_results": {"notes": ["Within 1.5 eV of the Fermi level the density of states, per eV and atom and averaged over about 0.1 eV, is highest (1.23) at the lower end of that range. Within 1.5 eV of the Fermi level it is lowest (0.072) at +0.10 eV.", "The remaining notes are on the crystal's structure and ground state.", "The ground state's bands, in r²SCAN+rVV10, touch or overlap only slightly, and that functional can close a real gap.", "Spin–orbit coupling takes the ground state's density of states at the Fermi level from 0.09 to 0.15 per eV per atom."]}, "run_times": {"this_property": ["Our DFT code, r²SCAN+rVV10 single point with density of states, 2 runs (9 atoms, 320 k-points, 1,764-point k-mesh for the density of states): 75 to 99 s each on 16 vCPUs (AMD EPYC).", "Of these, the runs added for the analysis of the shells (methods run: r²SCAN+rVV10) used 26 vCPU-minutes.", "Of these, the runs added for the analysis of the Fermi level (methods run: r²SCAN+rVV10) used 20 vCPU-minutes.", "A calculation may also rest on runs that weren't added for it."]}}